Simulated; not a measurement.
{"formula": "Zn2GeSiP4", "space_group": "I-4", "property": "point defect", "of": {"defect": "Li on Zn's site", "site": ["Zn", "2c", 0, 0.5, 0.25]}, "method": {"name": "DD-RSH-CAM supercell at one k-point, with the atoms held where r²SCAN left them after a search in PBEsol, and corrected for its size", "program": "VASP 6.6.1, with our DFT code for the band gap and the permittivities, and pydefect 0.10.1 for the correction", "known_error": "Four deep acceptors' levels were 0.4 to 1.2 eV deeper than measured."}, "notes": ["Only the nearest neighbours are listed, so longer bonds may be left out.", "A shallow level's depth isn't the hybrid's own, since the model takes its mass and permittivity from the study in r²SCAN.", "The remaining notes are on the crystal's structure and ground state.", "The gap in r²SCAN is typically 20 to 30% too narrow, by our tests."], "caution": "Some of these results are doubtful; see the notes after them.", "structure": {"cell": {"a": 5.413, "c": 10.595}, "sites": [["Zn", "2a", 0, 0, 0], ["Zn", "2c", 0, 0.5, 0.25], ["Ge", "2b", 0, 0, 0.5], ["Si", "2d", 0, 0.5, 0.75], ["P", "8g", 0.2395, 0.2563, 0.6277]], "relaxed_in": "r²SCAN", "starting_structure": "a calculated one from the Open Quantum Materials Database"}, "values": {"host_band_gap_eV": 1.95, "stable_charges": [0, -1], "transition_levels": [{"charges": "0/-1", "above_valence_band_eV": 0.04, "below_conduction_band_eV": 1.92, "kind": "shallow acceptor"}]}, "ground_state": {"method": "r²SCAN", "program": "our DFT code", "energy_above_hull_meV_per_atom": 0, "magnetic_order": "none"}, "notes_on_the_results": {"notes": ["Charges from +1 to −1 were calculated, in a supercell of 48 atoms whose images lie 10.1 Å apart. There, at one mean-value k-point, away from Γ, VASP relaxed eight defect structures with PBEsol, and then, with r²SCAN, the best at each charge that the defect held. A relaxation stops, often at its first step in the second functional, once it is predicted to gain under 4 meV more in the first or 8 meV in the second, and that gain is counted. One that runs out of steps may have up to 50 meV left. The size correction (after Kumagai and Oba) uses a static permittivity of 11.7 to 11.9 by axis. Of two sites it is on the one that is lowest at a charge of −1, by 0.05 eV in PBEsol. Its other charges were started only there, and on another site its levels may differ.", "VASP then ran DD-RSH-CAM on two of the defect's structures and on the perfect cell, with the atoms held. Those are the states that were stable in r²SCAN or might become so, and the hybrid hasn't tested any other charge. The valence-band top is the perfect cell's highest level, moved by r²SCAN's step from its k-point to the true top, and the gap of 2.0 eV is DD-RSH-CAM's by our DFT code. DD-RSH-CAM's share of exact exchange falls from 100% at short range to 10% at long range, which is the inverse of the crystal's electronic permittivity, and is half way between at 0.4 Å.", "As the Fermi level rises through the gap, the defect's charge goes from 0 to −1. (0/−1) is shallow: no deeper state of its hole was found, and a hydrogen-like model with a calculated band mass of 0.37 free-electron masses binds it by roughly 0.036 eV. No positive state was found to be stable in the gap.", "Counting from the valence-band top, the study from r²SCAN's energies, in HSE06's gap of 1.9 eV, has (0/−1) shallow, about 0.036 eV from the valence-band top by a hydrogen-like model.", "At a charge of −1, it has 4 P at 2.38 Å, where Zn had 4 P at 2.36 Å.", "In DD-RSH-CAM some of the charge is in a band at a charge of 0, so that state is left out.", "These further numbers aren't settled. A state at a charge of 0 isn't counted, since some of the charge is in a band. If it is counted, then by DD-RSH-CAM's own states, at 0 and −1, (0/−1) lies 0.15 eV above the valence-band top. The energy of so spread a hole depends on the cell. At its one k-point, the perfect crystal's highest filled level lies 0.24 eV below the valence-band top, and the hole gains up to 0.19 eV by exchange with itself."]}, "run_times": {"this_property": ["Our DFT code, r²SCAN DFPT permittivity and Born charges with their ground state (8 atoms, 5×5×5 k-mesh, further k-points of its own for the field's response): 12 s on 16 vCPUs (AMD EPYC).", "Our DFT code, RPA@r²SCAN dielectric matrix at one q-point with its ground state (8 atoms, 4 k-points, 647 empty bands, 150 eV screening cutoff): 10 s on 16 vCPUs (AMD EPYC).", "Our DFT code, DD-RSH-CAM single point (8 atoms, 5×5×5 k-mesh): 57 s on 16 vCPUs (AMD EPYC).", "Our DFT code, DD-RSH-CAM's screened stand-in single point with band energies (8 atoms, 5×5×5 k-mesh, bands at 3 k-points): 85 s on 16 vCPUs (AMD EPYC).", "Our DFT code, r²SCAN single point (8 atoms, 75 k-points): 7 s on 4 vCPUs (AMD EPYC).", "Our DFT code, HSE06 single point with band energies, 2 runs (8 atoms, 5×5×5 k-mesh): 62 s (bands at 1 k-point) and 91 s (bands at 3 k-points) on 16 vCPUs (AMD EPYC).", "Our DFT code, r²SCAN single point with band energies (8 atoms, 128 k-points, bands at 4 k-points): 10 s on 4 vCPUs (AMD EPYC).", "Our DFT code, r²SCAN DFPT Γ-point phonons, permittivity and Born charges with their ground state (8 atoms, 5×5×5 k-mesh, further k-points of its own for the field's response): 27 s on 16 vCPUs (AMD EPYC).", "pydefect, finite-size charge corrections, 8 runs: 2 s each on 4 vCPUs (Intel Xeon), summing to 16 s.", "Its runs, timed or not, include those on the perfect crystal, and the semilocal search for the defect's structures."]}}